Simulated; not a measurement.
{"formula": "Ca2CoAl4Ge2", "space_group": "I4/mmm", "property": "orbital make-up of the electronic states", "method": {"name": "r²SCAN, with Löwdin's projections of the states", "program": "our DFT code", "known_error": "In our tests on 61 crystals, our DFT code and VASP agreed within 0.05 eV on a centre and 1 point on a share nine times in ten, but another choice of orbitals often changes a share by 10 to 60% of itself, and typically moves a centre by 0.1 eV, or by 0.3 for an early metal's d and 0.7 for a metal's p."}, "notes": ["Our DFT code projects the states on free atoms' orbitals, made orthogonal by Löwdin's method, and our own script averages over energy, so counts and shares are approximate.", "A shell's centre is the mean energy of the middle 80% of its filled states, over all its element's atoms, and its marks are the means around their 10% and 90% points. Its count includes its share of the bonds, so a formally empty shell has one too.", "Energies are from the Fermi level, and states are counted down to −12 eV, or −17 for Al 3p, Ge 4s and Ge 4p. A shell may have gaps between its marks, so its centre is a mean and needn't be a level. Weight in a distant band can pull a mark far out, and the centre too.", "Densities of states are of both spins, and are converged to about 5%, except beside narrow peaks and in dips. Those at the Fermi level are averaged over about 0.1 eV, so beside a steep edge they take in its tail.", "The rest of the states lies in shells that aren't named, such as most elements' outer s, or in no orbital, as between the atoms. Most metals' empty p shells aren't projected on, so their neighbours' counts and shares take in part of that weight.", "The empty d shell of Ca is projected on for the shares, and not for the counts.", "The d shell of Ca is wide enough to take in part of the neighbours' states, so its weight at the Fermi level can be too high."], "values": {"filled_shells": {"Co 3d": {"electrons_per_atom": 8.2, "centre_eV": -1.61, "lower_mark_eV": -3.1, "upper_mark_eV": -0.8}, "Al 3p": {"electrons_per_atom": 2.1, "centre_eV": -3.83, "lower_mark_eV": -8.8, "upper_mark_eV": -1.0}, "Ge 4s": {"electrons_per_atom": 1.5, "centre_eV": -8.36, "lower_mark_eV": -10.2, "upper_mark_eV": -4.0}, "Ge 4p": {"electrons_per_atom": 3.6, "centre_eV": -2.51, "lower_mark_eV": -5.3, "upper_mark_eV": -0.8}}, "states_at_the_fermi_level_per_eV_per_atom": 0.23, "mean_states_per_eV_per_atom_in_ranges_from_the_fermi_level": {"−1.5 to 0 eV": 0.65, "−0.3 to 0 eV": 0.27, "0 to 0.3 eV": 0.21, "0 to 1.5 eV": 0.27}, "shares_at_the_fermi_level_percent": {"Al 3p": 37, "Ge 4p": 23, "Ca 3d": 16, "Co 3d": 9, "Ge 4s": 1, "the rest": 13}, "states_at_the_fermi_level_per_eV_per_atom_of_its_element": {"Ca 3d": 0.17, "Co 3d": 0.2, "Al 3p": 0.2, "Ge 4s": 0.01, "Ge 4p": 0.24}}, "structure": {"cell": {"a": 4.11, "c": 20.049}, "sites": [["Ca", "4e", 0, 0, 0.1867], ["Co", "2a", 0, 0, 0], ["Al", "8g", 0, 0.5, 0.065], ["Ge", "4e", 0, 0, 0.3463]], "relaxed_in": "r²SCAN", "starting_structure": "a calculated one, made by putting other elements into a structure from the Materials Project or the Crystallography Open Database and relaxing it with the learned potential PET-OMat"}, "ground_state": {"method": "r²SCAN", "program": "our DFT code", "energy_above_hull_meV_per_atom": 0, "magnetic_order": "none"}, "notes_on_the_results": {"notes": ["Within 1.5 eV of the Fermi level the density of states, per eV and atom and averaged over about 0.1 eV, is highest (1.37) at −1.20 eV. It stays above half of that from −1.68 to −0.88 eV, which reaches beyond those 1.5 eV. Within 1.5 eV of the Fermi level it is lowest (0.14) at +0.40 eV."]}, "run_times": {"this_property": ["Our DFT code, r²SCAN single point with density of states, 2 runs (9 atoms, 9×9×9 k-mesh, 16×16×16 k-mesh for the density of states): 23 to 24 s each on 16 vCPUs (AMD EPYC).", "Of these, the runs added for the analysis of the shells (methods run: r²SCAN) used 6.4 vCPU-minutes.", "Of these, the runs added for the analysis of the Fermi level (methods run: r²SCAN) used 6.1 vCPU-minutes.", "A calculation may also rest on runs that weren't added for it."]}}